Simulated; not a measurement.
{"formula": "La4As3", "space_group": "I-43d", "property": "Bader charges", "method": {"name": "r²SCAN+rVV10, with Bader's analysis of the density", "program": "our DFT code", "known_error": "In our tests on over 100 crystals, our DFT code's and VASP's mean charges of an element differed by 0.01 e in the median, and by about 0.3 e at most, in perchlorates, where our DFT code's match a calculation with all the electrons."}, "notes": ["A Bader charge is not an oxidation state: in a salt it's usually smaller, and in an alloy it also counts how the atoms share the space.", "Our own script averages the atoms' charges, and gives any maximum of the density on a bond between two like atoms of a non-metal or metalloid to those atoms.", "Electrons between the atoms, as in an electride, count as an atom's unless the density has a maximum there."], "values": {"mean_charges_e": {"La": 1.34, "As": -1.79}, "mean_basin_volumes_Å3": {"La": 24.1, "As": 32.4}}, "structure": {"cell": {"a": 9.18}, "sites": [["La", "16c", 0.0678, 0.0678, 0.0678], ["As", "12a", 0.375, 0, 0.25]], "relaxed_in": "r²SCAN+rVV10", "starting_structure": "a calculated one from the Materials Project"}, "ground_state": {"method": "r²SCAN+rVV10", "program": "our DFT code", "energy_above_hull_meV_per_atom": 21, "magnetic_order": "none"}, "run_times": {"this_property": ["Our DFT code, r²SCAN+rVV10 single point with Bader charges (14 atoms, 7×7×7 k-mesh): 14 s on 16 vCPUs (AMD EPYC)."]}}